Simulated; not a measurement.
{"material": "PtSi on 6H-SiC(0001)", "family": "contacts to silicon carbide", "design": {"semiconductor": "6H-SiC", "face": "(0001)", "contact": "PtSi"}, "name": "PtSi on 6H-SiC(0001)", "semiconductor": "6H-SiC", "semiconductor_face": "(0001)", "contact": "PtSi", "contact_structure": "MnP type", "contact_space_group": "Pnma", "spin": "none, so any magnetic order is left out", "terminating_element": null, "segregated_element": null, "method": "Periodic cells of alternating semiconductor and contact, each with two interfaces and its own orientation of the contact, which takes the strain. The learned potential PET-MAD chose each cell's endings and arrangement. Our DFT code then relaxed all but the semiconductor's middle in r²SCAN (PAW, 480 eV). A barrier joins r²SCAN's Fermi level to the bulk's HSE06 band edges through the electrostatic potential in that middle, with spin–orbit coupling in the valence edge. It is the named face's, and the interface energy is the mean of that face's and the opposite one's. The interface energy is against the bulk semiconductor and the strained contact, whose strain energy is the learned potential's, at the chemical potentials given, and against the pure element for any added atoms. A relaxation has settled once its forces are under 0.12 eV/Å and the next step promises under 0.03 eV, or once they are under 0.35 eV/Å and two steps have gained under 0.03 eV.", "check_against_measurements": {"summary": "This method failed its comparison with measurements on such contacts. Against 8 published barriers of cleanly laid or reacted contacts on bare 6H-SiC, it was 0.39 eV off (root mean square), and 0.18 eV too high on average. Seven more, on oxygen-covered 3C-SiC, were 0.71 eV too low. Over all 15, the difference between two contacts was 0.51 eV off, which is worse than the 0.41 eV of predicting none, and had the right sign in only 12 of 23 pairs that differ by 0.2 eV or more. Most compounds, and interface energies, are unchecked. The calculated gaps are 0.11 to 0.14 eV under the measured ones in Hara's thesis (Kyoto University). So these values are this method's, and aren't known to be a real contact's.", "properties": {}}, "notes": ["on this polar face the barrier is rough, as the potential's slope in the semiconductor's middle is followed in a straight line to the face", "every interface is clean and at 0 K; the search lets the outer 3 to 4 Å of each crystal mix, which for a reactive metal can take up most or all of the contact, as that may be only 11 Å thick", "the search is short and can miss the lowest arrangement, and the barriers have no image lowering or band bending", "the k-mesh is shifted to leave out the zone's centre, so states at a band's very edge aren't sampled; a negative barrier means that the Fermi level lies in the band, and its size is rough", "VASP supplied the band edges' small steps from the k-mesh to the true extrema, and the spin–orbit shift", "the cells aren't all stoichiometric, so the interface energy can hang on the chemical potentials, which are in the middle of any range that the two crystals allow; in some pairs it moves by more than 1 J/m² over that range", "the search could add or remove outer atoms, so the element that meets the contact needn't be the one that usually ends this face"], "electron_barrier_eV": 1.5, "hole_barrier_eV": 1.41, "hse06_band_gap_eV": 2.91, "interface_energy_J_per_m2": 1.29, "values_are": "means over the cells", "cells_without_a_result": 0, "barrier_standard_error_eV": 0.19, "barrier_standard_error_is": "from the 0.27 eV by which such a contact's cells usually scatter", "chemical_potentials_against_the_elements_eV": {"Si": -0.36, "C": -0.36, "Pt": -1.03}, "cells": [{"contact_face": "(010)", "contact_strains_percent": [3.5, -5.1], "area_angstrom2": 32.8, "formula": "C36Pt16Si52", "electron_barrier_eV": 1.35, "hole_barrier_eV": 1.56, "interface_energy_J_per_m2": 1.05, "rough_electron_barrier_at_the_opposite_face_eV": 1.98, "k_mesh": [6, 4, 1], "largest_force_eV_per_angstrom": 0.084, "relaxation_settled": true, "thickest_mixed_layer_angstrom": 0.0, "contact_atoms": 32, "contact_atoms_over_3.6_angstrom_from_the_semiconductors": 24, "structure_from_the_learned_potential": {"lattice_angstrom": [[0.0, 5.329, 0.0], [-6.153, 0.0, 0.0], [0.012, -0.179, 37.647]], "species": ["Si", "Si", "Pt", "Pt", "Pt", "Pt", "Si", "Si", "C", "C", "C", "C", "Si", "Si", "Si", "Si", "C", "C", "C", "C", "Si", "Si", "Si", "Si", "C", "C", "C", "C", "Si", "Si", "Si", "Si", "C", "C", "C", "C", "Si", "Si", "Si", "Si", "C", "C", "C", "C", "Si", "Si", "Si", "Si", "C", "C", "C", "C", "Si", "Si", "Si", "Si", "C", "C", "C", "C", "Si", "Si", "Si", "Si", "C", "C", "C", "C", "Si", "Si", "Si", "Si", "C", "C", "C", "C", "Si", "Si", "Si", "Si", "Si", "Si", "Pt", "Pt", "Pt", "Pt", "Si", "Si", "Pt", "Si", "Si", "Pt", "Pt", "Si", "Si", "Pt", "Pt", "Si", "Si", "Pt", "Pt", "Si", "Si", "Pt"], "cartesian_positions_angstrom": [[-3.331, 2.427, -14.111], [-1.284, 5.097, -14.106], [-5.593, 1.522, -13.993], [-5.186, 4.187, -13.972], [-1.93, 1.358, -12.473], [-2.693, 4.021, -12.471], [-4.217, 0.554, -12.208], [-0.405, 3.22, -12.204], [-4.614, 0.86, -10.4], [-0.002, 3.524, -10.399], [-1.534, 0.904, -10.342], [-3.082, 3.568, -10.341], [-1.556, 4.456, -9.78], [-3.06, 1.791, -9.781], [-4.613, 4.41, -9.777], [-0.004, 1.744, -9.776], [-4.626, 4.437, -7.874], [-6.144, 1.772, -7.873], [-3.085, 1.778, -7.869], [-1.531, 4.444, -7.869], [-1.538, 2.664, -7.251], [-3.079, 5.328, -7.25], [-4.615, 2.664, -7.238], [-0.001, 5.328, -7.237], [-3.079, 5.328, -5.348], [-4.616, 2.666, -5.341], [-0.0, 0.001, -5.339], [-1.539, 2.663, -5.348], [-4.615, 4.441, -4.722], [-0.001, 1.777, -4.722], [-1.54, 4.439, -4.725], [-3.077, 1.775, -4.725], [-4.615, 4.441, -2.831], [0.0, 1.776, -2.831], [-1.538, 4.441, -2.831], [-3.077, 1.776, -2.831], [0.0, 3.553, -2.204], [-1.538, 0.888, -2.204], [-3.077, 3.553, -2.204], [-4.615, 0.888, -2.204], [0.0, 3.553, -0.317], [-1.538, 0.888, -0.317], [-3.077, 3.553, -0.317], [-4.615, 0.888, -0.317], [-3.077, 5.329, 0.314], [-4.615, 2.664, 0.314], [0.0, 0.0, 0.314], [-1.538, 2.664, 0.314], [-3.077, 5.329, 2.206], [-4.615, 2.664, 2.206], [0.0, 0.0, 2.206], [-1.538, 2.664, 2.206], [0.0, 3.553, 2.831], [-1.538, 0.888, 2.831], [-3.077, 3.553, 2.831], [-4.615, 0.888, 2.831], [-0.001, 3.556, 4.72], [-1.538, 0.886, 4.721], [-3.077, 3.552, 4.721], [-4.614, 0.89, 4.721], [-4.614, 4.443, 5.345], [-0.002, 1.779, 5.344], [-1.542, 4.439, 5.352], [-3.074, 1.776, 5.351], [-6.155, 1.78, 7.228], [-4.615, 4.445, 7.23], [-3.071, 1.775, 7.247], [-1.545, 4.441, 7.248], [-6.151, 5.333, 7.856], [-4.618, 2.668, 7.853], [-3.087, 5.328, 7.881], [-1.529, 2.664, 7.879], [-6.155, 5.329, 9.731], [-4.616, 2.663, 9.728], [-3.101, 5.332, 9.804], [-1.518, 2.667, 9.803], [-3.077, 1.802, 10.379], [-1.541, 4.466, 10.381], [-4.647, 4.417, 10.439], [-6.124, 1.754, 10.439], [-1.142, 4.888, 12.662], [-3.468, 2.224, 12.661], [-5.767, 1.407, 12.807], [-4.996, 4.073, 12.808], [-2.024, 1.268, 14.435], [-2.586, 3.933, 14.447], [-0.304, 3.024, 14.453], [-4.299, 0.36, 14.451], [-5.698, 1.298, 16.261], [-3.341, 2.255, 16.268], [-1.263, 4.918, 16.271], [-5.061, 3.963, 16.28], [-1.992, 1.275, 18.085], [-4.335, 0.311, 18.085], [-0.264, 2.974, 18.092], [-2.61, 3.941, 18.108], [-5.665, 1.305, 19.91], [-3.348, 2.268, 19.914], [-1.25, 4.927, 19.921], [-5.087, 3.97, 19.939], [-1.957, 1.283, 21.685], [-4.341, 0.328, 21.771], [-0.254, 2.989, 21.78], [-2.639, 3.948, 21.721]]}, "structure_relaxed_in_r2scan": {"lattice_angstrom": [[0.0, 5.329, 0.0], [-6.153, 0.0, 0.0], [0.003, -0.077, 37.621]], "species": ["Si", "Si", "Pt", "Pt", "Pt", "Pt", "Si", "Si", "C", "C", "C", "C", "Si", "Si", "Si", "Si", "C", "C", "C", "C", "Si", "Si", "Si", "Si", "C", "C", "C", "C", "Si", "Si", "Si", "Si", "C", "C", "C", "C", "Si", "Si", "Si", "Si", "C", "C", "C", "C", "Si", "Si", "Si", "Si", "C", "C", "C", "C", "Si", "Si", "Si", "Si", "C", "C", "C", "C", "Si", "Si", "Si", "Si", "C", "C", "C", "C", "Si", "Si", "Si", "Si", "C", "C", "C", "C", "Si", "Si", "Si", "Si", "Si", "Si", "Pt", "Pt", "Pt", "Pt", "Si", "Si", "Pt", "Si", "Si", "Pt", "Pt", "Si", "Si", "Pt", "Pt", "Si", "Si", "Pt", "Pt", "Si", "Si", "Pt"], "cartesian_positions_angstrom": [[-3.348, 2.432, -14.093], [-1.266, 5.1, -14.091], [-5.599, 1.521, -13.994], [-5.171, 4.185, -13.983], [-1.94, 1.36, -12.475], [-2.677, 4.024, -12.476], [-4.212, 0.556, -12.202], [-0.406, 3.222, -12.2], [-4.614, 0.86, -10.403], [-0.002, 3.524, -10.401], [-1.535, 0.904, -10.334], [-3.079, 3.568, -10.334], [-1.553, 4.455, -9.771], [-3.062, 1.789, -9.771], [-4.613, 4.411, -9.772], [-0.001, 1.747, -9.771], [-4.626, 4.434, -7.874], [-6.145, 1.775, -7.874], [-3.082, 1.778, -7.869], [-1.53, 4.447, -7.869], [-1.537, 2.668, -7.248], [-3.081, 5.328, -7.249], [-4.614, 2.662, -7.237], [0.002, 5.331, -7.237], [-3.08, 5.329, -5.349], [-4.616, 2.666, -5.342], [0.002, 0.003, -5.342], [-1.537, 2.666, -5.348], [-4.615, 4.44, -4.72], [-0.001, 1.777, -4.72], [-1.539, 4.443, -4.724], [-3.075, 1.776, -4.724], [-4.615, 4.441, -2.831], [0.0, 1.776, -2.831], [-1.538, 4.441, -2.831], [-3.077, 1.776, -2.831], [0.0, 3.553, -2.204], [-1.538, 0.888, -2.204], [-3.077, 3.553, -2.204], [-4.615, 0.888, -2.204], [0.0, 3.553, -0.317], [-1.538, 0.888, -0.317], [-3.077, 3.553, -0.317], [-4.615, 0.888, -0.317], [-3.077, 5.329, 0.314], [-4.615, 2.664, 0.314], [0.0, 0.0, 0.314], [-1.538, 2.664, 0.314], [-3.077, 5.329, 2.206], [-4.615, 2.664, 2.206], [0.0, 0.0, 2.206], [-1.538, 2.664, 2.206], [0.0, 3.553, 2.831], [-1.538, 0.888, 2.831], [-3.077, 3.553, 2.831], [-4.615, 0.888, 2.831], [-0.001, 3.558, 4.722], [-1.538, 0.888, 4.722], [-3.078, 3.554, 4.722], [-4.614, 0.895, 4.722], [-4.614, 4.448, 5.344], [-0.003, 1.782, 5.344], [-1.542, 4.442, 5.352], [-3.072, 1.779, 5.351], [-6.154, 1.781, 7.231], [-4.613, 4.45, 7.231], [-3.071, 1.785, 7.249], [-1.548, 4.444, 7.249], [-6.153, 5.334, 7.856], [-4.62, 2.674, 7.856], [-3.087, 5.338, 7.882], [-1.527, 2.67, 7.882], [-6.154, 5.333, 9.734], [-4.618, 2.669, 9.733], [-3.101, 5.339, 9.809], [-1.517, 2.673, 9.809], [-3.08, 1.808, 10.382], [-1.539, 4.471, 10.383], [-4.647, 4.42, 10.434], [-6.124, 1.755, 10.434], [-1.14, 4.929, 12.659], [-3.476, 2.265, 12.657], [-5.76, 1.427, 12.827], [-5.008, 4.091, 12.828], [-2.036, 1.305, 14.436], [-2.58, 3.97, 14.447], [-0.306, 3.061, 14.467], [-4.307, 0.394, 14.464], [-5.748, 1.344, 16.248], [-3.337, 2.297, 16.284], [-1.278, 4.962, 16.29], [-5.019, 4.008, 16.267], [-1.965, 1.395, 18.092], [-4.378, 0.395, 18.079], [-0.236, 3.06, 18.086], [-2.649, 4.059, 18.11], [-5.716, 1.352, 19.906], [-3.33, 2.336, 19.914], [-1.284, 4.999, 19.921], [-5.05, 4.017, 19.928], [-1.936, 1.398, 21.709], [-4.358, 0.445, 21.743], [-0.254, 3.108, 21.752], [-2.676, 4.062, 21.728]]}}, {"contact_face": "(100)", "contact_strains_percent": [3.5, -1.7], "area_angstrom2": 65.6, "formula": "C72Pt30Si104", "electron_barrier_eV": 1.65, "hole_barrier_eV": 1.26, "interface_energy_J_per_m2": 1.53, "rough_electron_barrier_at_the_opposite_face_eV": 0.71, "k_mesh": [4, 4, 1], "largest_force_eV_per_angstrom": 0.072, "relaxation_settled": true, "thickest_mixed_layer_angstrom": 0.0, "contact_atoms": 54, "contact_atoms_over_3.6_angstrom_from_the_semiconductors": 35, "structure_from_the_learned_potential": {"lattice_angstrom": [[6.153, 0.0, 0.0], [0.0, 10.658, 0.0], [-2.968, -0.774, 37.71]], "species": ["Pt", "Pt", "Pt", "Pt", "Pt", "Pt", "Si", "Si", "Si", "Si", "Si", "Si", "Pt", "Pt", "Pt", "Pt", "Pt", "Pt", "Si", "Si", "Si", "Si", "Si", "Si", "Si", "Si", "C", "C", "C", "C", "C", "C", "C", "C", "Si", "Si", "Si", "Si", "Si", "Si", "Si", "Si", "C", "C", "C", "C", "C", "C", "C", "C", "Si", "Si", "Si", "Si", "Si", "Si", "Si", "Si", "C", "C", "C", "C", "C", "C", "C", "C", "Si", "Si", "Si", "Si", "Si", "Si", "Si", "Si", "C", "C", "C", "C", "C", "C", "C", "C", "Si", "Si", "Si", "Si", "Si", "Si", "Si", "Si", "C", "C", "C", "C", "C", "C", "C", "C", "Si", "Si", "Si", "Si", "Si", "Si", "Si", "Si", "C", "C", "C", "C", "C", "C", "C", "C", "Si", "Si", "Si", "Si", "Si", "Si", "Si", "Si", "C", "C", "C", "C", "C", "C", "C", "C", "Si", "Si", "Si", "Si", "Si", "Si", "Si", "Si", "C", "C", "C", "C", "C", "C", "C", "C", "Si", "Si", "Si", "Si", "Si", "Si", "Si", "Si", "C", "C", "C", "C", "C", "C", "C", "C", "Si", "Si", "Si", "Si", "Si", "Si", "Si", "Si", "Pt", "Pt", "Pt", "Pt", "Pt", "Pt", "Si", "Si", "Si", "Si", "Si", "Si", "Pt", "Pt", "Pt", "Pt", "Pt", "Pt", "Si", "Si", "Si", "Si", "Si", "Si", "Pt", "Pt", "Pt", "Pt", "Pt", "Pt", "Si", "Si", "Si", "Si", "Si", "Si"], "cartesian_positions_angstrom": [[5.828, 3.436, -16.929], [3.316, 8.736, -16.907], [3.341, 1.621, -16.744], [3.313, 5.215, -16.673], [5.738, 10.527, -16.701], [5.736, 6.847, -16.661], [0.829, 8.723, -15.845], [1.074, 1.59, -15.829], [1.037, 5.188, -15.614], [4.299, 3.485, -15.029], [4.025, 10.535, -14.989], [4.025, 7.12, -14.914], [0.431, 3.269, -14.291], [2.509, 8.798, -14.245], [2.875, 1.852, -13.863], [0.082, 7.261, -13.813], [2.85, 5.244, -13.786], [0.162, 0.188, -13.73], [4.758, 5.932, -12.35], [5.724, 8.992, -12.305], [4.473, 0.722, -12.307], [1.182, 5.871, -12.248], [3.523, 3.525, -12.236], [1.877, 0.493, -12.183], [5.903, 3.796, -12.148], [3.338, 9.191, -12.121], [4.589, 6.226, -10.456], [6.145, 8.907, -10.431], [1.499, 6.204, -10.424], [4.635, 0.914, -10.407], [3.083, 3.56, -10.393], [1.572, 0.875, -10.381], [0.009, 3.544, -10.312], [3.078, 8.875, -10.303], [3.056, 7.091, -9.803], [6.125, 7.12, -9.8], [0.021, 1.769, -9.774], [3.097, 1.785, -9.752], [1.544, 4.432, -9.749], [1.531, 9.754, -9.739], [4.615, 4.452, -9.724], [4.622, 9.785, -9.718], [6.14, 7.108, -7.905], [3.066, 7.09, -7.901], [0.009, 1.766, -7.881], [3.085, 1.778, -7.874], [1.547, 4.441, -7.869], [1.528, 9.766, -7.862], [4.613, 4.449, -7.856], [4.618, 9.778, -7.852], [1.532, 7.985, -7.247], [4.603, 7.988, -7.247], [0.003, 5.334, -7.239], [1.541, 2.663, -7.235], [4.625, 2.663, -7.235], [3.072, 0.0, -7.228], [3.074, 5.331, -7.225], [0.001, 0.001, -7.217], [-0.002, 0.0, -5.334], [3.074, 0.001, -5.342], [1.539, 2.665, -5.346], [0.001, 5.332, -5.349], [4.618, 2.663, -5.346], [3.076, 5.33, -5.34], [1.534, 7.99, -5.353], [4.611, 7.99, -5.353], [4.612, 9.767, -4.717], [1.537, 9.767, -4.716], [6.155, 1.777, -4.713], [4.616, 4.441, -4.717], [3.077, 1.777, -4.716], [1.538, 4.442, -4.716], [6.151, 7.105, -4.718], [3.074, 7.105, -4.717], [4.615, 9.77, -2.831], [1.538, 9.77, -2.831], [6.153, 1.776, -2.831], [4.615, 4.441, -2.831], [3.077, 1.776, -2.831], [1.538, 4.441, -2.831], [6.153, 7.105, -2.831], [3.077, 7.105, -2.831], [3.077, 8.882, -2.204], [6.153, 8.882, -2.204], [4.615, 0.888, -2.204], [3.077, 3.553, -2.204], [1.538, 0.888, -2.204], [6.153, 3.553, -2.204], [4.615, 6.217, -2.204], [1.538, 6.217, -2.204], [3.077, 8.882, -0.317], [6.153, 8.882, -0.317], [4.615, 0.888, -0.317], [3.077, 3.553, -0.317], [1.538, 0.888, -0.317], [6.153, 3.553, -0.317], [4.615, 6.217, -0.317], [1.538, 6.217, -0.317], [0.0, 0.0, 0.314], [3.077, 0.0, 0.314], [1.538, 2.664, 0.314], [0.0, 5.329, 0.314], [4.615, 2.664, 0.314], [3.077, 5.329, 0.314], [1.538, 7.993, 0.314], [4.615, 7.993, 0.314], [0.0, 0.0, 2.206], [3.077, 0.0, 2.206], [1.538, 2.664, 2.206], [0.0, 5.329, 2.206], [4.615, 2.664, 2.206], [3.077, 5.329, 2.206], [1.538, 7.993, 2.206], [4.615, 7.993, 2.206], [3.077, 8.882, 2.831], [6.153, 8.882, 2.831], [4.615, 0.888, 2.831], [3.077, 3.553, 2.831], [1.538, 0.888, 2.831], [6.153, 3.553, 2.831], [4.615, 6.217, 2.831], [1.538, 6.217, 2.831], [3.079, 8.879, 4.724], [6.156, 8.886, 4.718], [4.612, 0.891, 4.719], [3.076, 3.559, 4.717], [1.54, 0.886, 4.719], [6.152, 3.547, 4.722], [4.617, 6.22, 4.719], [1.535, 6.215, 4.718], [4.618, 9.773, 5.348], [1.541, 9.768, 5.353], [6.155, 1.767, 5.352], [4.616, 4.444, 5.345], [3.072, 1.785, 5.343], [1.534, 4.438, 5.349], [6.156, 7.112, 5.346], [3.073, 7.099, 5.349], [3.066, 1.8, 7.226], [4.619, 4.449, 7.232], [0.004, 7.127, 7.233], [4.62, 9.777, 7.237], [3.069, 7.087, 7.238], [1.522, 4.438, 7.242], [0.001, 1.754, 7.245], [1.553, 9.768, 7.248], [4.622, 2.667, 7.844], [4.601, 7.995, 7.849], [3.086, 0.029, 7.848], [-0.002, 5.359, 7.861], [3.067, 5.305, 7.873], [1.518, 2.664, 7.884], [1.551, 7.994, 7.89], [0.014, 10.633, 7.9], [4.639, 2.671, 9.709], [4.568, 7.994, 9.715], [3.104, 0.089, 9.721], [6.146, 5.409, 9.756], [3.058, 5.253, 9.781], [1.478, 2.66, 9.801], [1.579, 7.986, 9.803], [0.034, 10.58, 9.838], [4.655, 4.424, 10.392], [3.09, 1.875, 10.408], [1.458, 4.436, 10.426], [3.097, 7.027, 10.422], [4.562, 9.746, 10.424], [6.105, 1.719, 10.436], [6.121, 7.207, 10.434], [1.679, 9.76, 10.45], [3.251, 9.776, 12.552], [5.616, 4.427, 12.606], [3.282, 2.571, 12.694], [5.734, 7.946, 12.699], [5.734, 1.036, 12.711], [3.279, 6.387, 12.716], [1.879, 4.469, 13.091], [1.818, 8.061, 13.321], [1.841, 0.882, 13.344], [5.08, 9.806, 14.216], [5.162, 6.205, 14.246], [5.148, 2.725, 14.277], [0.473, 4.465, 15.242], [0.373, 0.884, 15.392], [2.822, 9.797, 15.356], [0.382, 8.032, 15.384], [2.893, 2.693, 15.427], [2.895, 6.211, 15.447], [4.19, 8.024, 16.312], [4.205, 0.893, 16.333], [4.251, 4.463, 16.328], [1.101, 9.794, 17.091], [1.11, 2.706, 17.069], [1.108, 6.241, 17.071], [5.856, 8.028, 18.092], [5.889, 0.939, 18.139], [5.901, 4.482, 18.097], [3.42, 9.816, 18.15], [3.447, 2.715, 18.127], [3.426, 6.257, 18.216], [2.05, 8.02, 19.137], [2.047, 0.914, 19.136], [2.032, 4.467, 19.171], [5.116, 9.769, 19.885], [5.184, 2.692, 19.905], [5.102, 6.185, 19.948]]}, "structure_relaxed_in_r2scan": {"lattice_angstrom": [[6.153, 0.0, 0.0], [0.0, 10.658, 0.0], [-2.952, -0.805, 37.713]], "species": ["Pt", "Pt", "Pt", "Pt", "Pt", "Pt", "Si", "Si", "Si", "Si", "Si", "Si", "Pt", "Pt", "Pt", "Pt", "Pt", "Pt", "Si", "Si", "Si", "Si", "Si", "Si", "Si", "Si", "C", "C", "C", "C", "C", "C", "C", "C", "Si", "Si", "Si", "Si", "Si", "Si", "Si", "Si", "C", "C", "C", "C", "C", "C", "C", "C", "Si", "Si", "Si", "Si", "Si", "Si", "Si", "Si", "C", "C", "C", "C", "C", "C", "C", "C", "Si", "Si", "Si", "Si", "Si", "Si", "Si", "Si", "C", "C", "C", "C", "C", "C", "C", "C", "Si", "Si", "Si", "Si", "Si", "Si", "Si", "Si", "C", "C", "C", "C", "C", "C", "C", "C", "Si", "Si", "Si", "Si", "Si", "Si", "Si", "Si", "C", "C", "C", "C", "C", "C", "C", "C", "Si", "Si", "Si", "Si", "Si", "Si", "Si", "Si", "C", "C", "C", "C", "C", "C", "C", "C", "Si", "Si", "Si", "Si", "Si", "Si", "Si", "Si", "C", "C", "C", "C", "C", "C", "C", "C", "Si", "Si", "Si", "Si", "Si", "Si", "Si", "Si", "C", "C", "C", "C", "C", "C", "C", "C", "Si", "Si", "Si", "Si", "Si", "Si", "Si", "Si", "Pt", "Pt", "Pt", "Pt", "Pt", "Pt", "Si", "Si", "Si", "Si", "Si", "Si", "Pt", "Pt", "Pt", "Pt", "Pt", "Pt", "Si", "Si", "Si", "Si", "Si", "Si", "Pt", "Pt", "Pt", "Pt", "Pt", "Pt", "Si", "Si", "Si", "Si", "Si", "Si"], "cartesian_positions_angstrom": [[5.816, 3.455, -16.895], [3.337, 8.728, -16.93], [3.377, 1.655, -16.723], [3.376, 5.215, -16.63], [5.717, 10.546, -16.682], [5.779, 6.83, -16.636], [0.81, 8.747, -15.814], [1.097, 1.599, -15.825], [1.088, 5.153, -15.618], [4.315, 3.527, -15.007], [4.003, 10.546, -14.994], [4.06, 7.136, -14.942], [0.433, 3.239, -14.266], [2.535, 8.78, -14.26], [2.906, 1.898, -13.82], [0.103, 7.256, -13.82], [2.859, 5.334, -13.758], [0.176, 0.135, -13.712], [4.762, 5.941, -12.35], [5.738, 8.965, -12.298], [4.488, 0.723, -12.336], [1.161, 5.854, -12.24], [3.488, 3.576, -12.23], [1.889, 0.503, -12.211], [5.876, 3.784, -12.14], [3.359, 9.181, -12.131], [4.592, 6.216, -10.447], [6.145, 8.895, -10.422], [1.49, 6.197, -10.419], [4.632, 0.904, -10.422], [3.078, 3.558, -10.383], [1.579, 0.87, -10.396], [0.005, 3.544, -10.307], [3.071, 8.875, -10.312], [3.053, 7.089, -9.812], [6.123, 7.115, -9.791], [0.022, 1.764, -9.79], [3.098, 1.779, -9.76], [1.538, 4.431, -9.74], [1.531, 9.755, -9.742], [4.612, 4.447, -9.717], [4.62, 9.778, -9.726], [6.139, 7.106, -7.897], [3.064, 7.09, -7.902], [0.01, 1.764, -7.887], [3.086, 1.776, -7.877], [1.545, 4.441, -7.861], [1.527, 9.767, -7.863], [4.612, 4.449, -7.85], [4.618, 9.778, -7.855], [1.531, 7.987, -7.249], [4.601, 7.989, -7.25], [0.002, 5.334, -7.236], [1.542, 2.662, -7.24], [4.626, 2.661, -7.24], [3.072, 0.001, -7.234], [3.072, 5.334, -7.225], [0.002, 0.003, -7.222], [-0.001, 0.003, -5.338], [3.074, 0.003, -5.346], [1.54, 2.665, -5.349], [0.001, 5.333, -5.347], [4.619, 2.665, -5.349], [3.076, 5.332, -5.34], [1.535, 7.992, -5.354], [4.61, 7.993, -5.355], [4.613, 9.769, -4.717], [1.537, 9.769, -4.716], [6.155, 1.777, -4.713], [4.616, 4.442, -4.716], [3.078, 1.778, -4.716], [1.538, 4.442, -4.715], [6.15, 7.106, -4.718], [3.073, 7.106, -4.715], [4.615, 9.77, -2.831], [1.538, 9.77, -2.831], [6.153, 1.776, -2.831], [4.615, 4.441, -2.831], [3.077, 1.776, -2.831], [1.538, 4.441, -2.831], [6.153, 7.105, -2.831], [3.077, 7.105, -2.831], [3.077, 8.882, -2.204], [6.153, 8.882, -2.204], [4.615, 0.888, -2.204], [3.077, 3.553, -2.204], [1.538, 0.888, -2.204], [6.153, 3.553, -2.204], [4.615, 6.217, -2.204], [1.538, 6.217, -2.204], [3.077, 8.882, -0.317], [6.153, 8.882, -0.317], [4.615, 0.888, -0.317], [3.077, 3.553, -0.317], [1.538, 0.888, -0.317], [6.153, 3.553, -0.317], [4.615, 6.217, -0.317], [1.538, 6.217, -0.317], [0.0, 0.0, 0.314], [3.077, 0.0, 0.314], [1.538, 2.664, 0.314], [0.0, 5.329, 0.314], [4.615, 2.664, 0.314], [3.077, 5.329, 0.314], [1.538, 7.993, 0.314], [4.615, 7.993, 0.314], [0.0, 0.0, 2.206], [3.077, 0.0, 2.206], [1.538, 2.664, 2.206], [0.0, 5.329, 2.206], [4.615, 2.664, 2.206], [3.077, 5.329, 2.206], [1.538, 7.993, 2.206], [4.615, 7.993, 2.206], [3.077, 8.882, 2.831], [6.153, 8.882, 2.831], [4.615, 0.888, 2.831], [3.077, 3.553, 2.831], [1.538, 0.888, 2.831], [6.153, 3.553, 2.831], [4.615, 6.217, 2.831], [1.538, 6.217, 2.831], [3.075, 8.882, 4.72], [6.151, 8.888, 4.716], [4.607, 0.891, 4.714], [3.073, 3.562, 4.712], [1.535, 0.888, 4.714], [6.149, 3.548, 4.716], [4.614, 6.222, 4.714], [1.531, 6.219, 4.713], [4.612, 9.777, 5.353], [1.536, 9.772, 5.354], [6.149, 1.768, 5.351], [4.616, 4.448, 5.343], [3.067, 1.788, 5.341], [1.529, 4.444, 5.347], [6.151, 7.115, 5.35], [3.07, 7.103, 5.347], [3.059, 1.806, 7.217], [4.621, 4.452, 7.224], [-0.004, 7.13, 7.234], [4.606, 9.781, 7.241], [3.065, 7.092, 7.228], [1.517, 4.444, 7.233], [-0.01, 1.755, 7.239], [1.543, 9.772, 7.246], [4.613, 2.673, 7.844], [4.59, 7.999, 7.861], [3.072, 0.041, 7.854], [-0.005, 5.364, 7.871], [3.068, 5.31, 7.859], [1.505, 2.67, 7.877], [1.547, 7.996, 7.891], [0.002, 10.634, 7.902], [4.624, 2.679, 9.71], [4.554, 7.999, 9.728], [3.084, 0.101, 9.731], [6.146, 5.409, 9.781], [3.066, 5.265, 9.748], [1.467, 2.668, 9.779], [1.569, 7.988, 9.796], [0.015, 10.585, 9.849], [4.635, 4.433, 10.392], [3.066, 1.883, 10.399], [1.489, 4.442, 10.404], [3.08, 7.024, 10.42], [4.532, 9.754, 10.439], [6.095, 1.736, 10.42], [6.114, 7.208, 10.436], [1.66, 9.759, 10.435], [3.288, 9.724, 12.618], [5.494, 4.436, 12.642], [3.268, 2.549, 12.704], [5.756, 7.923, 12.706], [5.73, 0.994, 12.674], [3.273, 6.368, 12.734], [1.822, 4.452, 12.914], [1.818, 8.02, 13.32], [1.849, 0.849, 13.278], [5.098, 9.765, 14.239], [5.168, 6.214, 14.262], [5.187, 2.676, 14.23], [0.519, 4.428, 15.162], [0.428, 0.837, 15.357], [2.859, 9.779, 15.405], [0.398, 8.02, 15.398], [2.976, 2.671, 15.449], [2.949, 6.209, 15.493], [4.221, 8.019, 16.334], [4.257, 0.876, 16.313], [4.288, 4.445, 16.286], [1.144, 9.809, 17.12], [1.161, 2.708, 17.034], [1.138, 6.231, 17.074], [5.905, 8.057, 18.091], [5.933, 0.97, 18.115], [5.925, 4.478, 18.018], [3.496, 9.813, 18.172], [3.512, 2.703, 18.168], [3.481, 6.253, 18.269], [2.124, 8.016, 19.164], [2.094, 0.914, 19.155], [2.063, 4.444, 19.174], [5.17, 9.765, 19.924], [5.241, 2.698, 19.915], [5.189, 6.119, 19.935]]}}], "run_times": ["structure search with the learned potential PET-MAD, 2 runs (104 to 206 atoms): 706 to 1,412 s each on 16 vCPUs (AMD EPYC).", "r²SCAN relaxation in our DFT code, 2 runs (104 to 206 atoms): 209 to 285 s each on 16 vCPUs (AMD EPYC, Intel Xeon).", "r²SCAN single point in our DFT code (104 atoms): 146 s on 16 vCPUs (AMD EPYC).", "r²SCAN single point in our DFT code (206 atoms): 275 s on 16 vCPUs (Intel Xeon)."]}